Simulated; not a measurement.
{"material": "amorphous Hf₀.₈Y₀.₂O₁.₃₈N₀.₃₅ on GaN", "family": "amorphous insulators on GaN and silicon carbide", "design": {"channel": "GaN", "host": "Hf", "guest": "Y", "share": 0.2, "nitrogen": 0.2}, "what": "one cell of amorphous Hf₀.₈Y₀.₂O₁.₃₈N₀.₃₅", "formula": "Hf30Y7N13O51", "method": "Quenched from the melt with the learned potential PET-MAD, which also gave the vibrations, and relaxed with its cell in r²SCAN (our DFT code). The gap with vibrations is from one snapshot, so its difference from the gap at rest is noisy. A gap is at Γ. It passes over one filled level for every 20 anions, and up to as many empty ones that are spread over fewer than ten atoms. The optical permittivity is from r²SCAN in VASP.", "check_against_measurements": {"summary": "Barriers for holes were compared with 18 photoemission values from three groups, mostly of simple oxides on GaN. A change of insulator within one group's values was 0.63 eV off, against 1.03 eV for predicting no change, but among the metal oxides alone it was hardly better than predicting no change. Barriers for electrons failed the same check (1.6 eV off, no better than no change), and oxynitrides, the interface's own dipole and the other properties are unchecked.", "properties": {"barrier for holes": {"bar": "missed, with an error in a change of 0.63 eV, where 0.5 was allowed and predicting no change gives 1.03", "least_change_taken_as_resolved": "0.65 eV"}}, "failed": {"barrier for electrons": "an error in a change of 1.63 eV, against a bar of 0.50 and 1.60 for predicting no change"}}, "known_limit": "Against 12 measured cases on GaN and SiC, ten of this method's conduction edges were within about 0.8 eV, as often high as low. MgO's was about 3 eV too low, and that of an oxide of Al and Ti 1.5 eV too high. So a change in the barrier for electrons between insulators was no better than predicting none.", "caveats": ["By our own rule, a cell is partly crystallised if its cations' strongest Bragg peak is over half a perfect crystal's. Glassy ones have 0.15 to 0.4 of it, and some lie between.", "The hybrid's gaps of these glasses can miss those of real films by about 2 eV either way. Silica's is 9.9 eV against a measured 8.9 (Afanas'ev and Stesmans, 2000), and MgO's barriers on GaN are 2.3 eV for holes and 0.1 for electrons, against a measured 1.2 and 2.8 (Supardan and colleagues, 2019)."], "quench_ps": 13.8, "partly_crystallised": false, "density_g_cm3": 8.496, "optical_permittivity_zz": 4.703, "gap_ev": {"r2scan": 3.638, "hse06": 4.486, "dielectric_dependent_pbe0": 4.928, "dielectric_dependent_pbe0_with_vibrations": 4.744}, "cations": {"Hf": {"anions_around": 6.067, "median_bond_angstrom": 2.109}, "Y": {"anions_around": 6.429, "median_bond_angstrom": 2.287}}, "largest_force_left_ev_angstrom": 0.045, "structure_from_learned_potential": {"lattice_angstrom": [[11.135, 0.0, 0.0], [0.0, 11.135, 0.0], [0.0, 0.0, 11.135]], "sites_fractional": [["O", 0.9591, 0.3171, 0.5334], ["Hf", 0.6454, 0.9145, 0.5828], ["Hf", 0.0808, 0.1722, 0.5795], ["O", 0.607, 0.0789, 0.9293], ["Hf", 0.1312, 0.0982, 0.2907], ["N", 0.8988, 0.3881, 0.7954], ["O", 0.069, 0.5842, 0.773], ["Hf", 0.5482, 0.4298, 0.7968], ["O", 0.9705, 0.5812, 0.3104], ["O", 0.0317, 0.1176, 0.7478], ["Hf", 0.1733, 0.3728, 0.0756], ["O", 0.3819, 0.4197, 0.3704], ["O", 0.2294, 0.2577, 0.6422], ["O", 0.8991, 0.3435, 0.3047], ["Y", 0.5618, 0.7191, 0.3651], ["Hf", 0.0553, 0.6186, 0.1529], ["O", 0.8827, 0.6483, 0.0739], ["O", 0.4494, 0.3212, 0.9292], ["Hf", 0.8715, 0.9365, 0.3949], ["O", 0.0747, 0.5239, 0.0003], ["N", 0.6027, 0.5735, 0.8935], ["Hf", 0.8496, 0.6729, 0.4152], ["N", 0.2942, 0.102, 0.8895], ["O", 0.3501, 0.9214, 0.709], ["N", 0.467, 0.1749, 0.421], ["O", 0.3576, 0.4892, 0.7523], ["O", 0.0586, 0.7991, 0.1095], ["O", 0.2388, 0.6765, 0.1567], ["O", 0.849, 0.1412, 0.8876], ["O", 0.8651, 0.8043, 0.2679], ["Hf", 0.6949, 0.1407, 0.7802], ["Y", 0.3286, 0.4285, 0.5637], ["Hf", 0.3228, 0.2626, 0.8141], ["N", 0.4569, 0.2825, 0.6735], ["O", 0.4518, 0.6244, 0.2321], ["O", 0.2313, 0.7591, 0.3598], ["O", 0.7488, 0.254, 0.1052], ["Hf", 0.9959, 0.7089, 0.6688], ["O", 0.6912, 0.3158, 0.4053], ["Hf", 0.5838, 0.2417, 0.0285], ["O", 0.2753, 0.2435, 0.1657], ["O", 0.9597, 0.9842, 0.0068], ["N", 0.7339, 0.8129, 0.4635], ["O", 0.3231, 0.8947, 0.0532], ["Hf", 0.8794, 0.8361, 0.0898], ["Hf", 0.5937, 0.9551, 0.0734], ["N", 0.4935, 0.1087, 0.1439], ["Y", 0.903, 0.5561, 0.8987], ["Hf", 0.4233, 0.2789, 0.2735], ["Hf", 0.2087, 0.8574, 0.1968], ["O", 0.188, 0.0319, 0.5318], ["Hf", 0.2973, 0.5852, 0.3207], ["Y", 0.375, 0.0805, 0.6002], ["O", 0.9512, 0.0746, 0.4986], ["Hf", 0.3152, 0.0794, 0.0697], ["O", 0.8382, 0.6805, 0.761], ["O", 0.2944, 0.7082, 0.8858], ["Hf", 0.8884, 0.1391, 0.0921], ["Y", 0.4252, 0.6605, 0.038], ["O", 0.647, 0.4352, 0.6394], ["N", 0.019, 0.2612, 0.047], ["O", 0.7302, 0.056, 0.4235], ["N", 0.9735, 0.8042, 0.5071], ["Hf", 0.8298, 0.4107, 0.6348], ["Hf", 0.8429, 0.2064, 0.4181], ["O", 0.5477, 0.3573, 0.1729], ["O", 0.3073, 0.491, 0.0117], ["Hf", 0.1458, 0.8584, 0.4835], ["O", 0.9017, 0.5633, 0.5555], ["Hf", 0.5881, 0.2542, 0.5477], ["Hf", 0.6631, 0.734, 0.8381], ["O", 0.7615, 0.2296, 0.6195], ["Hf", 0.0029, 0.2598, 0.8633], ["Hf", 0.0531, 0.4225, 0.3778], ["Hf", 0.4697, 0.0075, 0.3304], ["O", 0.9249, 0.1061, 0.2708], ["O", 0.1447, 0.0403, 0.1222], ["N", 0.1573, 0.467, 0.2309], ["O", 0.5477, 0.8724, 0.2317], ["Hf", 0.9111, 0.966, 0.8339], ["O", 0.1788, 0.5113, 0.4722], ["N", 0.4713, 0.8993, 0.4883], ["Hf", 0.4033, 0.7752, 0.6114], ["N", 0.2969, 0.0073, 0.29], ["N", 0.5707, 0.7804, 0.688], ["O", 0.7713, 0.9778, 0.7178], ["O", 0.7079, 0.586, 0.3418], ["Hf", 0.2235, 0.5484, 0.8609], ["O", 0.6622, 0.3009, 0.8627], ["O", 0.5789, 0.0852, 0.6402], ["O", 0.0398, 0.8522, 0.7829], ["O", 0.5593, 0.8078, 0.9764], ["Y", 0.7286, 0.4177, 0.2437], ["O", 0.1712, 0.3503, 0.8713], ["O", 0.7985, 0.8426, 0.9225], ["Y", 0.2335, 0.8938, 0.8539], ["O", 0.7604, 0.981, 0.1249], ["O", 0.1298, 0.2464, 0.3971], ["O", 0.4096, 0.6352, 0.4855], ["O", 0.2008, 0.754, 0.6195], ["O", 0.069, 0.9318, 0.3242]]}, "structure_after_r2scan": {"lattice_angstrom": [[11.081, -0.346, 0.129], [-0.346, 11.126, 0.261], [0.129, 0.261, 11.076]], "sites_fractional": [["O", 0.9606, 0.3161, 0.5316], ["Hf", 0.6442, 0.9173, 0.5834], ["Hf", 0.0841, 0.1683, 0.5711], ["O", 0.5853, 0.0815, 0.9394], ["Hf", 0.121, 0.1108, 0.2541], ["N", 0.9035, 0.3877, 0.8039], ["O", 0.0754, 0.5974, 0.7783], ["Hf", 0.5574, 0.4423, 0.779], ["O", 0.9731, 0.5818, 0.3102], ["O", 0.02, 0.126, 0.7478], ["Hf", 0.1749, 0.3709, 0.0786], ["O", 0.3785, 0.4192, 0.3624], ["O", 0.2194, 0.2739, 0.6395], ["O", 0.8995, 0.3431, 0.3002], ["Y", 0.5672, 0.7166, 0.3722], ["Hf", 0.0635, 0.6176, 0.1476], ["O", 0.8885, 0.6392, 0.0797], ["O", 0.414, 0.2754, 0.9599], ["Hf", 0.8717, 0.937, 0.3954], ["O", 0.0779, 0.5185, 0.0016], ["N", 0.6036, 0.5691, 0.8989], ["Hf", 0.855, 0.6737, 0.4186], ["N", 0.2899, 0.0942, 0.852], ["O", 0.3446, 0.8979, 0.7239], ["N", 0.4585, 0.174, 0.4294], ["O", 0.3655, 0.4987, 0.7464], ["O", 0.0694, 0.8002, 0.0987], ["O", 0.2511, 0.6824, 0.1434], ["O", 0.8381, 0.1395, 0.8967], ["O", 0.8598, 0.8032, 0.2678], ["Hf", 0.6875, 0.1385, 0.7893], ["Y", 0.3342, 0.4354, 0.5551], ["Hf", 0.3171, 0.2677, 0.8035], ["N", 0.4587, 0.2958, 0.6724], ["O", 0.4605, 0.6269, 0.2307], ["O", 0.2266, 0.7559, 0.3452], ["O", 0.7519, 0.2634, 0.1036], ["Hf", 0.009, 0.7196, 0.661], ["O", 0.6929, 0.3143, 0.4074], ["Hf", 0.5831, 0.2507, 0.0379], ["O", 0.2695, 0.2366, 0.1697], ["O", 0.9622, 0.988, 0.0061], ["N", 0.735, 0.8108, 0.4713], ["O", 0.3601, 0.9162, 0.0501], ["Hf", 0.8852, 0.8309, 0.0898], ["Hf", 0.5744, 0.9474, 0.0788], ["N", 0.4908, 0.117, 0.1578], ["Y", 0.906, 0.5593, 0.8984], ["Hf", 0.4194, 0.2775, 0.2768], ["Hf", 0.2241, 0.865, 0.1837], ["O", 0.1855, 0.0284, 0.5548], ["Hf", 0.2979, 0.5894, 0.3134], ["Y", 0.3673, 0.0659, 0.6288], ["O", 0.9406, 0.0734, 0.5051], ["Hf", 0.336, 0.1019, 0.0359], ["O", 0.8408, 0.6779, 0.7552], ["O", 0.3019, 0.7067, 0.8872], ["Hf", 0.8678, 0.1329, 0.0933], ["Y", 0.4384, 0.6468, 0.0339], ["O", 0.6678, 0.4564, 0.639], ["N", 0.0266, 0.2408, 0.0579], ["O", 0.7199, 0.0547, 0.436], ["N", 0.9781, 0.8119, 0.4974], ["Hf", 0.8425, 0.4097, 0.6395], ["Hf", 0.8403, 0.2053, 0.4213], ["O", 0.5515, 0.3654, 0.1743], ["O", 0.3139, 0.4848, 0.0062], ["Hf", 0.1579, 0.8746, 0.4582], ["O", 0.9207, 0.5638, 0.5548], ["Hf", 0.5835, 0.2466, 0.548], ["Hf", 0.6714, 0.7319, 0.8353], ["O", 0.7557, 0.2343, 0.6283], ["Hf", 0.0029, 0.2574, 0.8678], ["Hf", 0.0501, 0.4253, 0.3796], ["Hf", 0.4556, 0.0088, 0.3413], ["O", 0.9125, 0.1041, 0.2707], ["O", 0.1749, 0.0301, 0.0983], ["N", 0.1595, 0.4686, 0.2281], ["O", 0.5331, 0.8766, 0.2467], ["Hf", 0.9126, 0.9699, 0.8325], ["O", 0.1823, 0.5098, 0.4669], ["N", 0.4658, 0.899, 0.502], ["Hf", 0.3977, 0.765, 0.6216], ["N", 0.2783, 0.999, 0.3129], ["N", 0.5681, 0.7719, 0.6911], ["O", 0.7594, 0.9767, 0.7318], ["O", 0.7088, 0.585, 0.351], ["Hf", 0.2275, 0.5483, 0.857], ["O", 0.642, 0.3032, 0.8593], ["O", 0.5703, 0.0836, 0.6531], ["O", 0.0399, 0.8615, 0.7784], ["O", 0.5737, 0.8025, 0.9802], ["Y", 0.7358, 0.4279, 0.2456], ["O", 0.1705, 0.3509, 0.8724], ["O", 0.8147, 0.8266, 0.9228], ["Y", 0.2245, 0.8868, 0.8699], ["O", 0.7507, 0.9707, 0.1144], ["O", 0.1201, 0.2356, 0.3857], ["O", 0.4075, 0.6327, 0.486], ["O", 0.1939, 0.7574, 0.5997], ["O", 0.0584, 0.9421, 0.3084]]}, "run_times": ["r²SCAN and HSE06 on the channel's crystal in our DFT code (4 atoms): 11 s on 16 vCPUs (Intel Xeon).", "melt, quench and vibrations of the glass with PET-MAD, 6 runs (101 atoms): 1,137 to 1,659 s each on 4 vCPUs (AMD EPYC, Intel Xeon).", "r²SCAN relaxation of the glass in our DFT code, 6 runs (101 atoms): 248 to 1,466 s each on 16 vCPUs (Intel Xeon).", "levels of the glass in our DFT code, once with HSE06 and twice with dielectric-dependent PBE0, 6 runs (101 atoms): 626 to 1,851 s each on 16 vCPUs (Intel Xeon).", "melt and quench of the insulator on the channel with PET-MAD, 10 runs (285 atoms): 1,179 to 1,441 s each on 16 vCPUs (AMD EPYC, Intel Xeon).", "r²SCAN relaxation of the stack in our DFT code, 10 runs (375 atoms): 516 to 1,378 s each on 16 vCPUs (Intel Xeon)."]}